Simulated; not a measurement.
{"material": "monolayer antimonene on Ir(111)", "family": "contacts to monolayer semiconductors", "design": {"channel": "antimonene", "contact": "Ir", "face": null}, "system": "monolayer antimonene on Ir(111)", "channel": "antimonene", "contact": "Ir", "contact_structure": "fcc", "contact_face": "(111)", "method": "One unstrained sheet on a slab of the contact, relaxed in r²SCAN+rVV10 by our DFT code, with 0.1 eV of Gaussian smearing, from a structure that the learned potential PET-MAD had chosen and relaxed. The free sheet's HSE06 band edges, with spin–orbit shifts from r²SCAN in VASP, are placed by the electrostatic potential at the sheet's innermost atoms. The values are the cells' weighted mean.", "check_against_measurements": {"summary": "Against published spectra of 18 monolayers on clean conductors (such as those of Bruix et al.), hole barriers were 0.20 eV off (root mean square, and 0.64 at worst), and the change from one channel to another 0.13 eV off, while three monolayer transistors' electron barriers (Xing et al. and Liu et al.) were 0.16 to 0.63 eV under the calculated ones. The change from one contact to another is much less sure: in those spectra it was 0.23 eV off, no better than predicting no change (0.20), and in devices, mostly of thicker flakes that were calculated as one sheet, it was 0.34 eV off against 0.42, a gain that rests on one laboratory's series, with only 5 of 14 large calculated changes measured at half their size or more. One more measured contact gave no result, as its relaxation didn't settle. A later comparison, with one spectrum each of MoSSe, WSSe, PtTe₂, phosphorene, arsenene and PbI₂ (such as that of Sakano et al.), was worse: their hole barriers were 0.38 eV off (0.73 for phosphorene), and a change of channel 0.41 eV, against 0.73 for predicting none. Beyond those, only the dichalcogenides of Mo and W, PtSe₂, InSe and GaSe were compared. The other properties, the metallic compounds and most of the other contacts weren't.", "properties": {"electron barrier": {"bar": "missed, with an error of 0.23 eV in a change of contact in spectra, against 0.20 for predicting no change, though it met the bar in devices and, over all the spectra, for a change of channel", "least_change_taken_as_resolved": "0.45 eV"}, "hole barrier": {"bar": "missed, with an error of 0.23 eV in a change of contact in spectra, against 0.20 for predicting no change, though it met the bar in devices and, over all the spectra, for a change of channel", "least_change_taken_as_resolved": "0.45 eV"}}, "failed": {"a barrier's change between two contacts, against spectra": "an error in a change of 0.23 eV, against a bar of 0.40 and 0.20 for predicting no change, though it beat that against devices"}}, "limits": "This is an ideal, clean and static contact to an undoped sheet, unlike a metal that is evaporated straight onto one. The free sheet's edges are moved rigidly, which leaves out the contact's screening of the gap and the mixing of their states. Barriers read from transistors can be far lower. Only pure Fe, Co and Ni have spin, and no charge density wave is looked for, though a contact's free top layer can relax into one. The sheet can shift one thin slab's work function by up to about 0.3 eV.", "caution": "Some of these results are doubtful; see the notes after them.", "definitions": "The electron barrier is the sheet's conduction edge less the Fermi level, and the hole barrier the Fermi level less its valence edge. The spacing is between the two facing planes of atoms. The work of separation parts the two without letting either relax.", "free_sheet": {"structure": "buckled honeycomb", "lattice_A": [4.071, 4.071], "ionisation_energy_eV": 4.9, "electron_affinity_eV": 3.431}, "values": {"electron_barrier_eV": 0.982, "hole_barrier_eV": 0.488, "work_function_of_slab_underside_eV": 5.622, "vacuum_level_change_on_adding_sheet_eV": -1.095, "rigid_work_of_separation_J_per_m2": 1.881, "spacing_between_outer_planes_A": 2.386}, "cells": [{"contact_thickness": "4 planes", "contact_strains": [0.0012, 0.0012], "area_A2": 57.4, "weight": 0.5, "values": {"electron_barrier_eV": 0.973, "hole_barrier_eV": 0.497, "work_function_of_slab_underside_eV": 5.603, "vacuum_level_change_on_adding_sheet_eV": -1.082, "rigid_work_of_separation_J_per_m2": 1.816, "spacing_between_outer_planes_A": 2.39}, "largest_force_eV_per_A": 0.013, "structure_from_learned_potential": {"cell_A": [[8.141, 0.0, 0.0], [-4.071, 7.051, 0.0], [0.0, 0.0, 24.692]], "symbols": ["Sb", "Sb", "Sb", "Sb", "Sb", "Sb", "Sb", "Sb", "Ir", "Ir", "Ir", "Ir", "Ir", "Ir", "Ir", "Ir", "Ir", "Ir", "Ir", "Ir", "Ir", "Ir", "Ir", "Ir", "Ir", "Ir", "Ir", "Ir", "Ir", "Ir", "Ir", "Ir", "Ir", "Ir", "Ir", "Ir", "Ir", "Ir", "Ir", "Ir", "Ir", "Ir", "Ir", "Ir"], "positions_A": [[2.72, 4.707, 16.185], [4.842, 5.913, 17.676], [0.676, 8.211, 15.904], [2.736, 9.394, 17.518], [6.804, 4.716, 15.901], [8.751, 5.921, 17.692], [4.798, 8.21, 15.899], [6.806, 9.321, 17.683], [5.435, -0.0, 13.569], [4.072, 2.361, 13.571], [2.714, 0.004, 13.541], [2.716, 4.704, 13.613], [1.358, 2.362, 13.57], [-0.006, -0.0, 13.569], [0.007, 4.7, 13.568], [6.786, 2.353, 13.517], [5.422, 4.699, 13.57], [2.714, 6.267, 11.352], [5.428, 1.567, 11.352], [0.0, 6.267, 11.352], [4.071, 3.917, 11.352], [2.714, 1.567, 11.352], [-2.714, 6.267, 11.352], [1.357, 3.917, 11.352], [0.0, 1.567, 11.352], [-1.357, 3.917, 11.352], [4.071, 5.484, 9.173], [6.784, 0.783, 9.173], [1.357, 5.484, 9.173], [5.428, 3.134, 9.173], [4.071, 0.783, 9.173], [-1.357, 5.484, 9.173], [2.714, 3.134, 9.173], [1.357, 0.783, 9.173], [0.0, 3.134, 9.173], [-2.714, 4.7, 7.0], [-4.071, 7.05, 7.0], [2.714, 4.7, 7.0], [-1.357, 2.35, 7.0], [5.428, 0.0, 7.0], [0.0, 4.7, 7.0], [4.071, 2.35, 7.0], [2.714, 0.0, 7.0], [1.357, 2.35, 7.0]]}, "structure_after_dft": {"cell_A": [[8.141, 0.0, 0.0], [-4.071, 7.051, 0.0], [0.0, 0.0, 24.692]], "symbols": ["Sb", "Sb", "Sb", "Sb", "Sb", "Sb", "Sb", "Sb", "Ir", "Ir", "Ir", "Ir", "Ir", "Ir", "Ir", "Ir", "Ir", "Ir", "Ir", "Ir", "Ir", "Ir", "Ir", "Ir", "Ir", "Ir", "Ir", "Ir", "Ir", "Ir", "Ir", "Ir", "Ir", "Ir", "Ir", "Ir", "Ir", "Ir", "Ir", "Ir", "Ir", "Ir", "Ir", "Ir"], "positions_A": [[2.717, 4.701, 16.179], [4.806, 5.905, 17.663], [0.647, 8.206, 15.868], [2.717, 9.399, 17.458], [6.788, 4.738, 15.868], [8.771, 5.904, 17.664], [4.787, 8.206, 15.868], [6.788, 9.342, 17.664], [5.438, -0.001, 13.553], [4.075, 2.361, 13.554], [2.714, 0.001, 13.56], [2.714, 4.701, 13.596], [1.354, 2.361, 13.554], [-0.01, -0.002, 13.553], [0.008, 4.693, 13.553], [6.785, 2.351, 13.528], [5.421, 4.693, 13.553], [2.714, 6.267, 11.366], [5.428, 1.567, 11.366], [0.0, 6.267, 11.366], [4.071, 3.917, 11.366], [2.714, 1.567, 11.366], [-2.714, 6.267, 11.366], [1.357, 3.917, 11.366], [0.0, 1.567, 11.366], [-1.357, 3.917, 11.366], [4.071, 5.484, 9.172], [6.784, 0.783, 9.172], [1.357, 5.484, 9.172], [5.428, 3.134, 9.172], [4.071, 0.783, 9.172], [-1.357, 5.484, 9.172], [2.714, 3.134, 9.172], [1.357, 0.783, 9.172], [0.0, 3.134, 9.172], [-2.714, 4.7, 7.006], [-4.071, 7.05, 7.006], [2.714, 4.7, 7.006], [-1.357, 2.35, 7.006], [5.428, 0.0, 7.006], [0.0, 4.7, 7.006], [4.071, 2.35, 7.006], [2.714, 0.0, 7.006], [1.357, 2.35, 7.006]]}}, {"contact_thickness": "5 planes", "contact_strains": [0.0012, 0.0012], "area_A2": 57.4, "weight": 0.5, "values": {"electron_barrier_eV": 0.991, "hole_barrier_eV": 0.479, "work_function_of_slab_underside_eV": 5.642, "vacuum_level_change_on_adding_sheet_eV": -1.108, "rigid_work_of_separation_J_per_m2": 1.946, "spacing_between_outer_planes_A": 2.383}, "largest_force_eV_per_A": 0.036, "structure_from_learned_potential": {"cell_A": [[8.141, 0.0, 0.0], [-4.071, 7.051, 0.0], [0.0, 0.0, 26.935]], "symbols": ["Sb", "Sb", "Sb", "Sb", "Sb", "Sb", "Sb", "Sb", "Ir", "Ir", "Ir", "Ir", "Ir", "Ir", "Ir", "Ir", "Ir", "Ir", "Ir", "Ir", "Ir", "Ir", "Ir", "Ir", "Ir", "Ir", "Ir", "Ir", "Ir", "Ir", "Ir", "Ir", "Ir", "Ir", "Ir", "Ir", "Ir", "Ir", "Ir", "Ir", "Ir", "Ir", "Ir", "Ir", "Ir", "Ir", "Ir", "Ir", "Ir", "Ir", "Ir", "Ir", "Ir"], "positions_A": [[0.012, 0.005, 18.42], [2.136, 1.218, 19.897], [-1.984, 3.542, 18.136], [0.071, 4.726, 19.755], [4.128, 0.05, 18.135], [6.069, 1.262, 19.935], [2.122, 3.525, 18.131], [4.134, 4.617, 19.923], [5.435, 0.001, 15.796], [4.071, 2.354, 15.767], [2.712, -0.0, 15.797], [2.716, 4.712, 15.796], [1.353, 2.352, 15.796], [0.006, 0.005, 15.848], [0.003, 4.704, 15.743], [6.793, 2.351, 15.796], [5.43, 4.712, 15.797], [2.714, 6.267, 13.595], [5.428, 1.567, 13.595], [0.0, 6.267, 13.595], [4.071, 3.917, 13.595], [2.714, 1.567, 13.595], [-2.714, 6.267, 13.595], [1.357, 3.917, 13.595], [0.0, 1.567, 13.595], [-1.357, 3.917, 13.595], [4.071, 5.484, 11.38], [6.784, 0.783, 11.38], [1.357, 5.484, 11.38], [5.428, 3.134, 11.38], [4.071, 0.783, 11.38], [-1.357, 5.484, 11.38], [2.714, 3.134, 11.38], [1.357, 0.783, 11.38], [0.0, 3.134, 11.38], [-2.714, 4.7, 9.165], [-4.071, 7.05, 9.165], [2.714, 4.7, 9.165], [-1.357, 2.35, 9.165], [5.428, 0.0, 9.165], [0.0, 4.7, 9.165], [4.071, 2.35, 9.165], [2.714, 0.0, 9.165], [1.357, 2.35, 9.165], [-1.357, 3.917, 7.0], [-2.714, 6.267, 7.0], [4.071, 3.917, 7.0], [0.0, 1.567, 7.0], [2.714, 6.267, 7.0], [1.357, 3.917, 7.0], [5.428, 1.567, 7.0], [0.0, 6.267, 7.0], [2.714, 1.567, 7.0]]}, "structure_after_dft": {"cell_A": [[8.141, 0.0, 0.0], [-4.071, 7.051, 0.0], [0.0, 0.0, 26.935]], "symbols": ["Sb", "Sb", "Sb", "Sb", "Sb", "Sb", "Sb", "Sb", "Ir", "Ir", "Ir", "Ir", "Ir", "Ir", "Ir", "Ir", "Ir", "Ir", "Ir", "Ir", "Ir", "Ir", "Ir", "Ir", "Ir", "Ir", "Ir", "Ir", "Ir", "Ir", "Ir", "Ir", "Ir", "Ir", "Ir", "Ir", "Ir", "Ir", "Ir", "Ir", "Ir", "Ir", "Ir", "Ir", "Ir", "Ir", "Ir", "Ir", "Ir", "Ir", "Ir", "Ir", "Ir"], "positions_A": [[0.024, 0.011, 18.398], [2.103, 1.207, 19.892], [-2.059, 3.512, 18.089], [0.024, 4.711, 19.655], [4.092, 0.066, 18.085], [6.094, 1.212, 19.89], [2.104, 3.502, 18.085], [4.092, 4.665, 19.889], [5.443, -0.008, 15.777], [4.074, 2.352, 15.79], [2.71, -0.009, 15.778], [2.716, 4.717, 15.778], [1.348, 2.349, 15.778], [0.005, 0.003, 15.821], [0.004, 4.702, 15.754], [6.802, 2.35, 15.778], [5.436, 4.714, 15.778], [2.714, 6.267, 13.598], [5.428, 1.567, 13.598], [0.0, 6.267, 13.598], [4.071, 3.917, 13.598], [2.714, 1.567, 13.598], [-2.714, 6.267, 13.598], [1.357, 3.917, 13.598], [0.0, 1.567, 13.598], [-1.357, 3.917, 13.598], [4.071, 5.484, 11.384], [6.784, 0.783, 11.384], [1.357, 5.484, 11.384], [5.428, 3.134, 11.384], [4.071, 0.783, 11.384], [-1.357, 5.484, 11.384], [2.714, 3.134, 11.384], [1.357, 0.783, 11.384], [0.0, 3.134, 11.384], [-2.714, 4.7, 9.184], [-4.071, 7.05, 9.184], [2.714, 4.7, 9.184], [-1.357, 2.35, 9.184], [5.428, 0.0, 9.184], [0.0, 4.7, 9.184], [4.071, 2.35, 9.184], [2.714, 0.0, 9.184], [1.357, 2.35, 9.184], [-1.357, 3.917, 7.019], [-2.714, 6.267, 7.019], [4.071, 3.917, 7.019], [0.0, 1.567, 7.019], [2.714, 6.267, 7.019], [1.357, 3.917, 7.019], [5.428, 1.567, 7.019], [0.0, 6.267, 7.019], [2.714, 1.567, 7.019]]}}], "notes_on_the_results": {"notes": ["the sheet is chemically bound, by over 1 J/m², so mixed states may lie in its gap, and the barriers only say where the free sheet's edges would lie"]}, "run_times": ["starting structure from the learned potential PET-MAD, 2 runs (44 to 53 atoms): 49 to 59 s each on 16 vCPUs (AMD EPYC).", "r²SCAN+rVV10 relaxation in our DFT code, 2 runs (44 to 53 atoms): 434 to 636 s each on 16 vCPUs (Intel Xeon).", "r²SCAN+rVV10 single point in our DFT code, 2 runs (44 to 53 atoms): 158 to 440 s each on 16 vCPUs (AMD EPYC, Intel Xeon).", "r²SCAN+rVV10 single points on the whole and its two parts in our DFT code, 2 runs (44 to 53 atoms): 90 to 299 s each on 16 vCPUs (AMD EPYC, Intel Xeon)."]}